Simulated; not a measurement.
{"formula": "C12H10Br2N2Zn", "space_group": "P-1", "property": "band gap", "method": {"name": "HSE06, without phonons or spin–orbit coupling, but for the values that name the coupling", "program": "dft", "known_error": "In our tests on 150 semiconductors to which it gave 1 to 4 eV, HSE06 missed the measured gap by 0.3 eV on average, and was up to about 1 eV too narrow in ionic ones."}, "notes": ["Coordinates of k are in the reciprocal axes of the conventional cell."], "structure": {"cell": {"a": 5.43, "b": 7.721, "c": 15.386, "alpha": 77.87, "beta": 88.29, "gamma": 89.58}, "sites": [["N", "2i", 0.1217, 0.3263, 0.3227], ["N", "2i", 0.1316, 0.6632, 0.153], ["H", "2i", 0.0046, 0.219, 0.747], ["H", "2i", 0.0377, 0.4726, 0.6252], ["H", "2i", 0.0317, 0.1035, 0.6266], ["H", "2i", 0.0609, 0.2693, 0.0564], ["H", "2i", 0.262, 0.1075, 0.2805], ["H", "2i", 0.2494, 0.565, 0.0439], ["H", "2i", 0.3228, 0.0461, 0.836], ["H", "2i", 0.3487, 0.6606, 0.5329], ["H", "2i", 0.3533, 0.163, 0.5142], ["H", "2i", 0.4012, 0.0702, 0.0808], ["Zn", "2i", 0.3486, 0.5048, 0.2425], ["C", "2i", 0.0253, 0.2275, 0.8157], ["C", "2i", 0.0461, 0.6127, 0.6252], ["C", "2i", 0.0436, 0.9635, 0.6263], ["C", "2i", 0.0573, 0.2561, 0.9877], ["C", "2i", 0.1218, 0.1527, 0.3223], ["C", "2i", 0.1164, 0.6511, 0.0676], ["C", "2i", 0.2038, 0.131, 0.8664], ["C", "2i", 0.2206, 0.7193, 0.5736], ["C", "2i", 0.2232, 0.9008, 0.5734], ["C", "2i", 0.226, 0.1456, 0.955], ["C", "2i", 0.3972, 0.0237, 0.52], ["C", "2i", 0.4111, 0.0513, 0.0128], ["Br", "2i", 0.3821, 0.6543, 0.8344], ["Br", "2i", 0.4579, 0.6983, 0.3381]], "relaxed_in": "r²SCAN+rVV10", "starting_structure": "a measured one from the Crystallography Open Database"}, "values": {"band_gap_eV": 3.26, "gap_type": "direct", "valence_top_at": "zone-boundary point k = (0.5, 0.5, 0)", "conduction_bottom_at": "zone-boundary point k = (0.5, 0.5, 0)", "least_direct_gap_eV": 3.26, "band_gap_with_spin_orbit_eV": 3.25}, "ground_state": {"method": "r²SCAN+rVV10", "program": "dft", "energy_above_hull_meV_per_atom": 197, "band_gap_eV": 2.58, "magnetic_order": "none"}, "notes_on_the_results": {"notes": ["The valence bands are as high at a point near k = (0.5, 0.29, 0.53), to within 0.01 eV.", "The gap with spin–orbit coupling is HSE06's, less the 0.01 eV that the coupling takes from the gap in r²SCAN on this structure."]}, "run_times": {"this_property": ["HSE06 single point with band energies (54 atoms, 18 k-points, bands at 7 k-points): 40 s on 32 vCPUs (AMD EPYC).", "r²SCAN single point, 2 runs (54 atoms): 9 s (18 k-points) and 20 s (64 k-points) on 16 vCPUs (AMD EPYC).", "r²SCAN single point with band energies, 2 runs (54 atoms, 18 k-points): 18 s (bands at 38 k-points) and 26 s (bands at 71 k-points) on 16 vCPUs (AMD EPYC).", "r²SCAN+SOC single point with band energies (54 atoms, 18 k-points, with a search for the band edges over many further k-points): 31 s on 16 vCPUs (AMD EPYC).", "Together these used 49 vCPU-minutes.", "Of these, the runs added for a study of the band edges with spin–orbit coupling (methods run: r²SCAN, r²SCAN+SOC) used 28 vCPU-minutes.", "A calculation may also rest on runs that weren't added for it."]}}